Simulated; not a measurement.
{"formula": "AgZnAsO4", "space_group": "I-4", "property": "self-trapping of a carrier as a small polaron", "of": {"carrier": "electron"}, "method": {"name": "r²SCAN supercell at one k-point, searched from several distortions in PBEsol, with the carrier's self-interaction avoided by taking its energy from an orbital of the distorted, neutral cell and its forces from a run with a twentieth of it", "program": "VASP 6.6.1, with our DFT code for the permittivities", "known_error": "In 34 cases in oxides and halides, of which only three were free holes, it agreed with measurement on whether a carrier traps itself."}, "notes": ["A starting distortion around a single atom was calculated for Ag and As, and for no other element.", "The remaining notes are on the crystal's structure and ground state.", "r²SCAN puts Cu's and Ag's filled d levels too high, so such a compound's gap is typically 0.8 to 1.5 eV too narrow, and can close."], "structure": {"cell": {"a": 5.048, "c": 8.002}, "sites": [["Ag", "2a", 0, 0, 0], ["Zn", "2c", 0, 0.5, 0.25], ["As", "2b", 0, 0, 0.5], ["O", "8g", 0.1661, 0.2216, 0.3805]], "relaxed_in": "r²SCAN", "starting_structure": "a calculated one from the Alexandria database"}, "values": {"trapping_energy_eV": 0.0}, "ground_state": {"method": "r²SCAN", "program": "our DFT code", "energy_above_hull_meV_per_atom": 19, "magnetic_order": "none"}, "notes_on_the_results": {"notes": ["The supercell has 56 atoms, and its images lie 10.1 Å apart. In that cell, at one mean-value k-point, away from Γ, VASP relaxed two starting distortions with PBEsol, in which none bound the electron, and then the likeliest of them with r²SCAN. In r²SCAN, at that k-point, the undistorted cell's lowest empty orbital is 49% on O, 29% on Ag, 11% on Zn and 11% on As, counting only what lies within spheres about the atoms, which would miss much of it if it is s-like.", "No self-trapped electron was found. From the likeliest starting structure it spread too far to count as localised in both functionals, even when the forces that it exerts on the atoms were artificially increased. So the trapping energy is given as 0. A large polaron, wider than the cell, isn't ruled out."]}, "run_times": {"this_property": ["Our DFT code, r²SCAN single point (7 atoms, 5×5×5 k-mesh): 6 s on 4 vCPUs (Intel Xeon).", "Our DFT code, r²SCAN DFPT Γ-point phonons, permittivity and Born charges with their ground state (7 atoms, 144 k-points, further k-points of its own for the field's response): 30 s on 16 vCPUs (AMD EPYC).", "pydefect, finite-size charge corrections: 3 s on 4 vCPUs (AMD EPYC)."]}}